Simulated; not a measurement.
{"formula": "SrYRh2In4", "space_group": "Amm2", "property": "Bader charges", "method": {"name": "r²SCAN, with Bader's analysis of the density", "program": "our DFT code", "known_error": "In our tests on over 100 crystals, our DFT code's and VASP's mean charges of an element differed by 0.01 e in the median, and by about 0.3 e at most, in perchlorates, where our DFT code's match a calculation with all the electrons."}, "notes": ["Sites are numbered by element in the order of the structure's list, and are given only where an element's atoms differ by 0.05 e or more.", "A Bader charge is not an oxidation state: in a salt it's usually smaller, and in an alloy it also counts how the atoms share the space.", "Our own script averages the atoms' charges, and gives any maximum of the density on a bond between two like atoms of a non-metal or metalloid to those atoms.", "Electrons between the atoms, as in an electride, count as an atom's unless the density has a maximum there."], "structure": {"cell": {"a": 7.888, "b": 4.423, "c": 10.37}, "sites": [["Sr", "2a", 0, 0, 0], ["Y", "2b", 0.5, 0, 0.129], ["Rh", "2a", 0, 0, 0.2789], ["Rh", "2b", 0.5, 0, 0.8506], ["In", "4c", 0.2014, 0, 0.7133], ["In", "4c", 0.3057, 0, 0.4153]], "relaxed_in": "r²SCAN", "starting_structure": "a calculated one from the Open Quantum Materials Database"}, "values": {"mean_charges_e": {"Sr": 1.3, "Y": 1.67, "Rh": -1.28, "In": -0.1}, "charges_of_unlike_sites_e": {"Rh1": -1.16, "Rh2": -1.4, "In1": -0.13, "In2": -0.08}, "mean_basin_volumes_Å3": {"Sr": 18.3, "Y": 17.5, "Rh": 24.0, "In": 24.3}}, "ground_state": {"method": "r²SCAN", "program": "our DFT code", "energy_above_hull_meV_per_atom": 42, "magnetic_order": "none"}, "run_times": {"this_property": ["Our DFT code, r²SCAN single point with Bader charges (8 atoms, 450 k-points): 66 s on 4 vCPUs (Intel Xeon)."]}}